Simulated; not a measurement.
{"formula": "W2O2(PO4)(P2O7)", "space_group": "P2_1/c", "property": "relaxed structure and formation energy", "method": {"name": "r²SCAN+U (U = 3 eV on W)", "program": "dft", "known_error": "On oxides and halides with a U in our tests, it missed measured formation enthalpies by 0.03 eV per atom and volumes by 1% on average. Its competing phases and elements may have used any of our builds. Put on one zero, their energies agreed within 0.13 meV per atom in nine of ten, but about one magnetic run in fifty ended in another state."}, "notes": ["A learned potential took the relaxation's first steps, and DFT finished it. No distortion of lower symmetry was looked for, except any that an order of spins or orbitals brings, so the crystal may be unstable against one.", "The values with spin–orbit coupling rest on a further run, with no atom moved and the spins started along c. All the others leave it out.", "The hull is built from a list of measured and predicted phases of these elements, in the same method. Most of those were relaxed by a learned potential and then loosely by DFT, which in a few left the potential's cell as it was.", "The energies of the metals with a U, and of O₂, F₂ and Cl₂, each have a shift that is fitted to measured formation enthalpies.", "A label such as W1 counts that element's sites, in the structure's order.", "The formation energy is relative to W's fitted energy, black P (measured enthalpies usually start from red P or else from white P, which lies higher) and O₂'s fitted energy.", "The relaxed crystal is itself among the listed phases, one from the Materials Project.", "The formation energy isn't corrected for spin–orbit coupling.", "The gap in r²SCAN+U may be too narrow, but a U on Mo or W can also open a gap in a crystal that is really a metal.", "The magnetic orders were compared without spin–orbit coupling, which is strong on W, and can change which is lowest.", "r²SCAN+U can choose the wrong magnetic order, or give one to a crystal that really has none.", "A U can give moments to a compound with one d electron that really has none, as it does the metal SrVO₃, and VO₂, whose ions really pair."], "caution": "Some of these results are doubtful; see the notes after them.", "values": {"formation_energy_eV_per_atom": -2.304, "energy_above_hull_meV_per_atom": 4, "band_gap_eV": 1.23, "gap_is_direct": false, "least_direct_gap_eV": 1.42, "density_g_per_cm3": 3.95, "volume_Å3_per_atom": 15.6, "magnetic_order": "antiferromagnetic", "kind_of_order_is_decided_in_this_method": true, "net_moment_μB_per_formula_unit": 0.0, "band_gap_with_spin_orbit_eV": 1.19, "dimensions_of_bonding": 3, "is_polar": false, "nearest_neighbours_Å": {"P–O": 1.48, "W–O": 1.68}, "neighbours": {"W1": "6 O (1 at 1.68 and 5 at 1.99 to 2.24 Å) [WO₆ octahedron, uneven bonds, angles 79 to 100°]", "W2": "6 O (1 at 1.68 and 5 at 1.89 to 2.18 Å) [WO₆ octahedron, uneven bonds, angles 81 to 99°]", "P1, P2 and P3": "4 O at 1.48 to 1.61 Å", "O1, O2, O3, O5, O6, O10, O11 and O12": "1 P at 1.50 to 1.57 Å and 1 W at 1.89 to 2.06 Å (P–O–W 129 to 154°)", "O4 and O9": "1 P at 1.48 to 1.50 Å and 1 W at 2.18 to 2.24 Å (P–O–W 140 to 163°)", "O7 and O13": "1 W at 1.68 Å", "O8": "2 P at 1.60 and 1.61 Å (128° apart)"}, "lowest_mixture_of_other_formulas": [{"formula": "W2O3(PO4)2", "space_group": "Pnma", "share_of_atoms": 0.417, "formation_energy_eV_per_atom": -2.304, "structure_is_from": "the Materials Project"}, {"formula": "WO(P2O7)", "space_group": "C2/m", "share_of_atoms": 0.306, "formation_energy_eV_per_atom": -2.291, "structure_is_from": "the Materials Project"}, {"formula": "WP2O7", "space_group": "P2_1", "share_of_atoms": 0.278, "formation_energy_eV_per_atom": -2.334, "structure_is_from": "the Materials Project"}], "energy_above_that_mixture_meV_per_atom": 4}, "structure": {"cell": {"a": 9.817, "b": 18.874, "c": 6.346, "beta": 107.18}, "sites": [["W", "4e", 0.0652, 0.1629, 0.3912], ["W", "4e", 0.3861, 0.6273, 0.8165], ["P", "4e", 0.0391, 0.6737, 0.6555], ["P", "4e", 0.2995, 0.5901, 0.2697], ["P", "4e", 0.3081, 0.0346, 0.5132], ["O", "4e", 0.0401, 0.1476, 0.6881], ["O", "4e", 0.0459, 0.1494, 0.0725], ["O", "4e", 0.0734, 0.7475, 0.1736], ["O", "4e", 0.1453, 0.6067, 0.2113], ["O", "4e", 0.1606, 0.0652, 0.4339], ["O", "4e", 0.185, 0.6332, 0.7166], ["O", "4e", 0.2121, 0.2138, 0.4622], ["O", "4e", 0.3224, 0.5076, 0.2387], ["O", "4e", 0.3446, 0.5152, 0.8534], ["O", "4e", 0.3778, 0.6279, 0.1232], ["O", "4e", 0.3819, 0.6038, 0.5124], ["O", "4e", 0.4178, 0.0948, 0.587], ["O", "4e", 0.4233, 0.7141, 0.8144]], "relaxed_in": "r²SCAN+U (U = 3 eV on W)", "before_relaxation": {"source": "a calculated one from the Materials Project", "space_group": "P2_1/c", "cell": {"a": 9.757, "b": 19.501, "c": 6.445, "beta": 106.69}, "sites": [["W", "4e", 0.0714, 0.1629, 0.3849], ["W", "4e", 0.3849, 0.6247, 0.813], ["P", "4e", 0.0308, 0.6749, 0.6583], ["P", "4e", 0.2959, 0.5916, 0.2665], ["P", "4e", 0.3026, 0.0321, 0.5117], ["O", "4e", 0.0487, 0.1494, 0.6851], ["O", "4e", 0.0538, 0.1499, 0.0656], ["O", "4e", 0.0635, 0.748, 0.174], ["O", "4e", 0.1426, 0.6126, 0.2141], ["O", "4e", 0.156, 0.0642, 0.4269], ["O", "4e", 0.1809, 0.6372, 0.7188], ["O", "4e", 0.2292, 0.2093, 0.4529], ["O", "4e", 0.3057, 0.5103, 0.2292], ["O", "4e", 0.3378, 0.5169, 0.8515], ["O", "4e", 0.3794, 0.6266, 0.123], ["O", "4e", 0.38, 0.6021, 0.5073], ["O", "4e", 0.4169, 0.0885, 0.5946], ["O", "4e", 0.4326, 0.7098, 0.8127]]}}, "notes_on_the_results": {"notes": ["Through its 6 O, each W shares corners with 5 P. Through its 4 O, P1 shares corners with 4 W. Through their 4 O, P2 and P3 each share corners with 3 W and 1 P (P–O–P 128°).", "Another structure of this formula, one from Alexandria in space group P-1, is level with the crystal, and its volume is about 8% smaller.", "Occupations of the d shells' natural orbitals, out of 1 for each spin, with U = 3 eV on W: W1, majority 0.97, 0.39, 0.35, 0.33, 0.29 and minority 0.37, 0.31, 0.29, 0.28, 0.14; W2, 0.40, 0.37 × 2, 0.34, 0.28 in both spins.", "The electrons with a U may settle in several states, and this is the lowest that a search found in this cell.", "The band gap is indirect, from Γ to the zone-boundary point k = (0.5, 0, −0.5). The least direct gap lies at Γ. Here k is in the reciprocal axes of the conventional cell."]}, "run_times": {"relaxation_and_ground_state": ["The learned potential PET-MAD, first guess at the structure, which DFT may not use (72 atoms): 19 s on 4 vCPUs (Intel Xeon).", "r²SCAN+U single point, 2 runs (72 atoms, 10 k-points, spin-polarised): 72 to 88 s each on 16 vCPUs.", "r²SCAN+U search for the lowest filling of the orbitals (72 atoms, 6 k-points, spin-polarised, light settings): 9.1 min on 16 vCPUs (AMD EPYC).", "r²SCAN+U search for the lowest filling of the orbitals (72 atoms, 6 k-points, spin-polarised, light settings): 2.4 min on 4 vCPUs (Intel Xeon 6975P-C).", "r²SCAN+U relaxation (72 atoms, 48 k-points, spin-polarised, 12 steps): 8.2 min on 16 vCPUs (AMD EPYC).", "r²SCAN+U single point (72 atoms, 48 k-points, spin-polarised): 68 s on 16 vCPUs (AMD EPYC).", "r²SCAN+U single point, 2 runs (72 atoms, 48 k-points, spin-polarised): 6 to 7 s each on one H100 GPU.", "r²SCAN+U single point, 2 runs (72 atoms, 6 k-points, spin-polarised, light settings): 61 s to 1.7 min each on 4 vCPUs (Intel Xeon).", "r²SCAN+U single point, 16 runs (light settings): from 25 s (72 atoms, 20 k-points) to 6.3 min (144 atoms, 12 k-points, spin-polarised) on 16 vCPUs, summing to 38 min.", "r²SCAN+U single point with band energies, 2 runs (72 atoms, 48 k-points, spin-polarised): 3.6 min (bands at 26 k-points) and 5.2 min (bands at 42 k-points) on 16 vCPUs (AMD EPYC).", "r²SCAN+U single point with band energies (72 atoms, 6 k-points, bands at 12 k-points, spin-polarised): 5.0 min on 4 vCPUs (Intel Xeon Platinum 8259CL).", "r²SCAN+U+SOC single point with band energies (72 atoms, 6 k-points, bands at 12 k-points): 8.6 min on 32 vCPUs (AMD EPYC).", "Together these used 23 vCPU-hours and 13 s of an H100."]}}